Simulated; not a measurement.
{"formula": "AgAl7", "space_group": "P-1", "property": "electric field gradients and quadrupole couplings", "method": {"name": "r²SCAN", "program": "dft", "known_error": "In our tests on 74 crystals, 83 quadrupole couplings of various elements lay typically 10% from the measured ones, and within 25% four times in five, though small ones can be far off."}, "notes": ["The gradients are for atoms at rest. Vzz is the tensor's principal value of largest size. A coupling is the size of eQVzz/h, for the isotope's tabulated quadrupole moment Q (Stone, IAEA, INDC(NDS)-0833, 2021). A site's number counts its element's sites in the structure's order."], "caution": "Some of these results are doubtful; see the notes after them.", "structure": {"cell": {"a": 4.922, "b": 4.938, "c": 5.643, "alpha": 89.95, "beta": 106.48, "gamma": 99.65}, "sites": [["Ag", "1a", 0, 0, 0], ["Al", "1b", 0, 0, 0.5], ["Al", "2i", 0.0013, 0.5012, 0.7468], ["Al", "2i", 0.4999, 0.7487, 0.1261], ["Al", "2i", 0.4989, 0.2532, 0.3754]], "relaxed_in": "r²SCAN", "starting_structure": "a calculated one from the Alexandria database"}, "values": {"sites": {"Ag": {"Vzz_1e21_V_per_m2": -0.59, "asymmetry": 0.29}, "Al1": {"Vzz_1e21_V_per_m2": 0.48, "asymmetry": 0.84, "Vzz_axis": "towards a neighbouring Ag", "isotope": "27Al", "quadrupole_coupling_size_MHz": 1.72, "highest_NQR_line_MHz": 0.467}, "Al2": {"Vzz_1e21_V_per_m2": 0.43, "asymmetry": 0.68, "Vzz_axis": "at 88° to its shortest bond (to Al)", "isotope": "27Al", "quadrupole_coupling_size_MHz": 1.51, "highest_NQR_line_MHz": 0.42}, "Al3": {"Vzz_1e21_V_per_m2": 0.49, "asymmetry": 0.2, "Vzz_axis": "at 80° to its shortest bond (to Al)", "isotope": "27Al", "quadrupole_coupling_size_MHz": 1.74, "highest_NQR_line_MHz": 0.519}, "Al4": {"Vzz_1e21_V_per_m2": 0.34, "asymmetry": 0.8, "Vzz_axis": "at 59° to its shortest bond (to Al)", "isotope": "27Al", "quadrupole_coupling_size_MHz": 1.19, "highest_NQR_line_MHz": 0.325}}}, "ground_state": {"method": "r²SCAN", "program": "dft", "energy_above_hull_meV_per_atom": 40, "magnetic_order": "none"}, "notes_on_the_results": {"notes": ["By Löwdin's projections, Al1's p orbital along the axis of Vzz holds 0.76 electrons, and the two across it 0.70 each on average; Al2's p orbital along the axis of Vzz holds 0.74 electrons, and the two across it 0.70 each on average; Al3's p orbital along the axis of Vzz holds 0.73 electrons, and the two across it 0.70 each on average. These counts move charge from anions to cations, so they compare only between sites with like neighbours, and to about 0.03 electron. In our tests an imbalance of under 0.2 electron followed the gradient poorly.", "At Ag, a coarser mesh of k-points may change the gradient by up to a quarter, or by 0.04 × 10²¹ V/m² where it is small.", "Where the asymmetry is near 1, Vzz's sign and axis say little.", "The remaining notes are on the crystal's structure and ground state.", "Another structure of this formula, one from Alexandria in space group R-3m, lies 32 meV per atom below the crystal."]}, "run_times": {"this_property": ["r²SCAN single point with electric field gradients, 2 runs (8 atoms): 23 s (1,540 k-points) and 28 s (3,366 k-points) on 16 vCPUs (Intel Xeon).", "r²SCAN single point (8 atoms, 700 k-points): 17 s on 16 vCPUs (Intel Xeon).", "Together these used 18 vCPU-minutes."]}}